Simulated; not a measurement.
{"formula": "Cr6US8", "space_group": "R-3", "property": "magnetic ground state among collinear orders", "method": {"name": "r²SCAN", "program": "dft", "known_error": "On compounds of Ce, Yb and the actinides in our tests, it told rightly whether a magnet has a net moment or is an antiferromagnet in 29 of 41, and gave moments to 30 of 43 that have no magnetic order. Its competing phases and elements may have used any of our builds. Put on one zero, their energies agreed within 0.13 meV per atom in nine of ten, but about one magnetic run in fifty ended in another state."}, "notes": ["The moments are spins alone, and a site's is that within a sphere whose radius is about 0.4 of its atom's shortest bond.", "A label such as S1 counts that element's sites, in the structure's order.", "The values with spin–orbit coupling rest on a further run, with no atom moved and the spins started along c. All the others leave it out. A small change in an actinide's spin doesn't show that the coupling matters little.", "A partly filled 5f shell has several states in r²SCAN, and a calculation can end in one that is up to 0.1 eV per atom above the lowest, with another gap and another ranking of the magnetic orders.", "The moments on uranium are the spins alone, without the orbital moment, which opposes the spin and is usually as large or larger. The real moments on uranium, and their order, may be quite different, or they may vanish.", "The fillings of the 5f orbitals in these states weren't compared, so some of the difference between them may not be a coupling of the spins.", "Plain r²SCAN's moments in the antiferromagnetic metals that we tested were about right where the measured ones are large, but 1 to 2 μB too high where those are about 2 μB or less. Plain r²SCAN also gives moments, small or large, to many metals that have no magnetic order.", "r²SCAN puts the filled 5f levels of uranium too high and the empty ones too low, which can close a gap.", "Without a U, r²SCAN can turn an insulating sulfide or selenide with moments into a metal, as r²SCAN did GaV₄S₈ in our tests, though most such metals had no gap in HSE06 either.", "r²SCAN's large moments on Cr made several metals' volumes over 5% too large in our tests.", "r²SCAN puts the magnetic metals Cr, Fe and Co too low in energy beside many of their compounds, so this crystal's energy above the hull may be too high."], "caution": "Some of these results are doubtful; see the notes after them.", "structure": {"cell": {"a": 9.132, "c": 11.319}, "sites": [["Cr", "18f", 0.0228, 0.1946, 0.3931], ["U", "3a", 0, 0, 0], ["S", "6c", 0, 0, 0.2489], ["S", "18f", 0.0113, 0.3899, 0.2504]], "relaxed_in": "r²SCAN", "starting_structure": "a guess, made by putting other elements into another crystal's structure, and relaxing or resizing it with learned potentials"}, "values": {"magnetic_order": "antiferromagnetic", "kind_of_order_is_decided_in_this_method": true, "net_moment_μB_per_formula_unit": 0.0, "site_moments_μB": {"Cr": [2.87, -2.87, 2.81, -2.81], "U": [2.64, -2.64], "S1": 0.0, "S2": 0.0}, "with_spin_orbit": {"sizes_of_spin_moments_μB": {"Cr": 2.86, "U": 2.5}}, "without_it_on_the_same_k_points": {"sizes_of_spin_moments_μB": {"Cr": 2.86, "U": 2.64}}, "list_of_orders": [{"order": "the ground state's order (spins opposed in 2/3 of the Cr–Cr pairs at 2.90 Å, all at 3.03 Å, 1/3 at 4.48 Å, half of the Cr–U pairs at 4.79 Å and half at 5.46 Å)", "energy_meV_per_magnetic_atom": -197}, {"order": "spins opposed in 2/3 of the Cr–Cr pairs at 2.90 Å, 1/3 at 3.03 Å, 1/3 at 4.48 Å, half of the Cr–U pairs at 4.79 Å and half at 5.46 Å", "energy_meV_per_magnetic_atom": -172}, {"order": "spins opposed in 2/3 of the Cr–Cr pairs at 2.90 Å, none at 3.03 Å, 2/3 at 4.48 Å, 1/3 of the Cr–U pairs at 4.79 Å and 1/3 at 5.46 Å", "energy_meV_per_magnetic_atom": -159}, {"order": "spins opposed in half of the Cr–Cr pairs at 2.90 Å, none at 3.03 Å, all at 4.48 Å, none of the Cr–U pairs at 4.79 Å and all at 5.46 Å", "energy_meV_per_magnetic_atom": -97}, {"order": "parallel spins", "energy_meV_per_magnetic_atom": 0}, {"order": "Cr opposed to U (spins opposed in none of the Cr–Cr pairs at 2.90 Å, none at 3.03 Å, none at 4.48 Å, all of the Cr–U pairs at 4.79 Å and all at 5.46 Å)", "energy_meV_per_magnetic_atom": 17.1}]}, "ground_state": {"method": "r²SCAN", "program": "dft", "energy_above_hull_meV_per_atom": 56}, "notes_on_the_results": {"notes": ["By their coarse meshes of k-points, the list's energies can be several meV off.", "Spins are opposed in 7/9 of the Cr–Cr pairs at 2.91 Å and in 2/3 at 2.95 Å. The pairs that S bridges at over 140° are Cr–S–U at 5.40 Å (155°), half opposed.", "This is the lowest state found from 41 collinear starts. The list's distances and energies, per Cr or U atom, are from rougher runs with fewer k-points, on one structure close to the final one. With the two compared states relaxed and with the full k-points, this state lies 165 meV per Cr or U atom below parallel spins. The list leaves out further states, from −152 up.", "In its magnetic order, a distortion strains the crystal by up to 1.2% and shifts atoms by up to 0.08 Å, which is averaged out in the structure that is given. Before that averaging, U has 8 S at 2.81 to 3.11 Å; 2/3 of Cr has 5 S at 2.35 to 2.47 Å and 1/3 has 5 S at 2.34 to 2.48 Å.", "Spin–orbit coupling takes the ground state's density of states at the Fermi level from 0.21 to 0.26 per eV per atom."]}}